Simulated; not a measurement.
{"formula": "LaCo4", "space_group": "I4/mmm", "property": "electric field gradients and quadrupole couplings", "method": {"name": "r²SCAN", "program": "dft", "known_error": "In our tests on 74 crystals, none a known magnet or with a U, 83 quadrupole couplings lay typically 10% from the measured ones, but small ones can be far off, and in four salts with nearly degenerate d orbitals Fe's Mössbauer splittings were mostly 1.6 to 3 times too large."}, "notes": ["The gradients are for atoms at rest. Vzz is the tensor's principal value of largest size. A coupling is the size of eQVzz/h, for the isotope's tabulated quadrupole moment Q (Stone, IAEA, INDC(NDS)-0833, 2021). A site's number counts its element's sites in the structure's order.", "The gradients are those of the magnetic state, whose order, uneven filling of the orbitals or slight distortion can give a site a gradient or an asymmetry that the structure's symmetry forbids. Where it makes a site's atoms differ, the largest is given. An NQR line leaves out the hyperfine field of that order, which would split it.", "The remaining notes are on the crystal's structure and ground state.", "r²SCAN puts the magnetic metals Cr, Fe and Co too low in energy beside many of their compounds, so one that has been made can seem unstable, most of all where that element is among its competing phases.", "r²SCAN can give a metal moments that are too large, or that the real one lacks, and can choose the wrong order."], "caution": "Some of these results are doubtful; see the notes after them.", "values": {"sites": {"La": {"Vzz_1e21_V_per_m2": -3.68, "asymmetry": 0.0, "isotope": "139La", "quadrupole_coupling_size_MHz": 18.3, "highest_NQR_line_MHz": 3.92}, "Co1": {"Vzz_1e21_V_per_m2": -0.58, "asymmetry": 0.0, "Vzz_axis": "along c", "isotope": "59Co", "quadrupole_coupling_size_MHz": 5.93, "highest_NQR_line_MHz": 1.27}, "Co2": {"Vzz_1e21_V_per_m2": -3.53, "asymmetry": 0.0, "Vzz_axis": "along c (towards a neighbouring Co)", "isotope": "59Co", "quadrupole_coupling_size_MHz": 35.9, "highest_NQR_line_MHz": 7.69}}}, "structure": {"cell": {"a": 4.045, "c": 9.76}, "sites": [["La", "2a", 0, 0, 0], ["Co", "4d", 0, 0.5, 0.25], ["Co", "4e", 0, 0, 0.3707]], "relaxed_in": "r²SCAN", "starting_structure": "a calculated one from the Alexandria database"}, "ground_state": {"method": "r²SCAN", "program": "dft", "energy_above_hull_meV_per_atom": 87, "magnetic_order": "ferromagnetic"}, "notes_on_the_results": {"notes": ["By Löwdin's projections, Co1's d orbitals hold 7.73 electrons, and dxy + dx²−y² − (dxz + dyz)/2 − dz² is −0.12, with z along the axis of Vzz; Co2's d orbitals hold 7.75 electrons, and dxy + dx²−y² − (dxz + dyz)/2 − dz² is −0.04, with z along the axis of Vzz. These counts move charge from anions to cations, so they compare only between sites with like neighbours, and to about 0.03 electron. A positive imbalance makes Vzz more positive, but uneven p orbitals, which aren't counted, often outweigh it.", "At La, a coarser mesh of k-points may change the gradient by up to a quarter, or by 0.04 × 10²¹ V/m² where it is small."]}, "run_times": {"this_property": ["r²SCAN single point with electric field gradients (5 atoms, 4,800 k-points, spin-polarised): 39 s on 16 vCPUs (Intel Xeon).", "r²SCAN single point with electric field gradients (5 atoms, 2,304 k-points, spin-polarised): 65 s on 4 vCPUs (AMD EPYC).", "r²SCAN single point (5 atoms, 1,125 k-points, spin-polarised): 35 s on 4 vCPUs (AMD EPYC).", "Together these used 17 vCPU-minutes."]}}